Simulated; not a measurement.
{"film": "amorphous In–Sn–Zn oxide (In:Sn:Zn = 1:1:1)", "defect": "an oxygen vacancy", "method": "Plane-wave PAW DFT in our DFT code, at the one k-point (¼, ¼, ¼) and at the film's own fixed lattice. r²SCAN found the structures, with the middle of a smooth cutoff at 330 eV in the searches and then at 540 eV. HSE06, DD-PBE0 and HISS are single points at those structures, at 510 eV. DD-PBE0 has 1/ε∞ = 0.256 of exact exchange, by the film's calculated ε∞, and HISS is a double range-separated hybrid. An even number of electrons was relaxed without spin, and then tested for a lower magnetic state in r²SCAN, but in the hybrids only at saddles with a narrow gap. \"HSE06, relaxed\" is no single point, but has each structure converged again in HSE06. At each charge DFT relaxed starting structures about the site, and for a full shell that stayed there a learned potential proposed more. The lowest form at the site was taken, which needn't be the lowest in the cell. Where hops were searched, it then settled, step by step, into any lower minimum that it reaches with its electrons kept, either over less than 0.2 eV or, if that minimum is no hop away, by a way no higher than its lowest hop. Values are for the settled form unless they say otherwise. A vacancy lies at that O site of the perfect film which is left over when all O are matched to those by the least movement, so it can move while trapped electrons stay on some of the same metals. An ionised one often settles at another site, and its main level then includes that move. Annealing, which wasn't done, would let an ionised one find lower sites and the glass close up further about it, and so raise its levels. Where no other start held two electrons, some moved metals or an O by 1 to 3 Å to make room for them, and how fast such a form arises is unknown. A formation energy has the Fermi level at the conduction edge, counts O from ½O₂ and H from ½H₂ at rest, and has Kumagai and Oba's correction for a charge's images. A level (q/q′) is the Fermi level at which those charges tie. Levels are counted from the same method's conduction edge in the perfect cell, with its atoms at rest, so a negative one is in the gap and a positive one in the band. A hop moves an O or H by over 1.5 Å to another site, or changes what an H is bonded to. It keeps any trapped electrons at every minimum and saddle on its way, and in r²SCAN has a barrier back of at least 0.15 eV. Its barrier is r²SCAN's highest saddle over the start, with no zero-point energy or correction for images. Where it has several, those within 0.1 eV of that one were tested too, and some lower ones, as where its prefactor is large. Its rate adds the waiting time over any of them that lengthens the wait by a quarter or more in some method. An untested one may still be the slowest. A rate is along that one way, and counts no time in any minimum but the start. A hop's end may fall further. A single hop may be undone, so these aren't the activation energies of diffusion. Rates are from harmonic transition-state theory with quantum modes and no thermal expansion, times Skodje and Truhlar's tunnelling factor for a parabolic barrier. A prefactor is one saddle's rate divided by exp(−barrier/kT), so it includes the zero-point energy, which the barrier leaves out. Every method's rate has r²SCAN's prefactor, in which any other mode within 15 cm⁻¹ of zero counts as 15. A site that has no such form, as one that traps nothing, has no value. A hop is a site's lowest of its sort in r²SCAN, even where the defect would sooner ionise. A site has no value where none of that sort was converged, and may have none where its search suggests a lower one, so those that have one needn't be typical. Nor has it one in a method in which the hop is shallow, with a filled level at its start or a counted saddle over the conduction edge or within 0.3 eV of it. Two sites of a cell that give the same values, as where they lead to one form, count once. Each quantity is over the sites that have it in all the methods shown, and a method that lacks over a fifth of its sites isn't shown. Sites are grouped by the metals about the vacant site, the hydroxyl's O or the hydride, and for a level about the O that was taken out.", "film's_making": "The film is modelled by 6 cubic and periodic cells of 150 atoms, with no surface and no hydrogen of their own. They're fully oxidised (In at +3, Sn at +4, Zn at +2), so no cation dopes them, and they have no carriers. A learned potential cooled each from a melt, at 30 K/ps from 1,900 to 700 K, at no pressure. Its cations began mixed at random, and cells so small can't show whether they would separate. 1 more of this film's cells was dropped for beginning to crystallise. r²SCAN relaxed the cells to zero pressure, though a cube keeps a shear stress, mostly of 1 to 2 GPa, and aged them: it put a vacancy (neutral, and +2) or a proton at each O, or a hydride beside each metal atom, relaxed, undid that and relaxed again, and kept forms that were over 0.04 eV lower with no O–O or metal–metal bond. A wider search can still find lower ones. A sputtered or ALD film isn't made so, and its structure may differ.", "known_errors": {"levels": "A random sample of defects was repeated, across some tens of amorphous oxides of In or Sn with various other cations. At the same structures, 34 r²SCAN levels differed in VASP by 0.03 eV, and 70 formation energies by 0.05 (root mean squares; 2 and 4% of the gap). From each method's conduction edge, 136 levels lay on average 0.53 eV higher in r²SCAN than in the RPA with G₀W₀'s edge, and 0.38 higher in HSE06 (20 and 14% of G₀W₀'s gap). DD-PBE0's and HISS's differed from the RPA's by 2 and 4% of it (root mean squares), though their gaps are 19 and 23% wider. None of those was a one-electron level, or that of a hydroxyl's own search. The following tests are of the same methods in amorphous In–Ga–Zn oxides, and not in this film. At 34 sites r²SCAN's search was repeated with twice the effort and another seed. Of their 60 forms, 49 kept their energy within 0.05 eV. Seven came out lower, by up to 0.4 eV (about 30% of r²SCAN's gap), and four higher, by up to 0.75. Forms in five compositions were relaxed again in cells eight times as large, in r²SCAN at the lower cutoff and with no new search. Some bare vacancies then gave their electrons to the band, and fell by 0.4 to 1.5 eV (30% of r²SCAN's gap or more), so the small cell can hold forms that a film wouldn't. They were all three neutral ones whose filled level lay within 0.3 eV of the conduction edge, three of 13 from there to 0.7, and seven of nine at +1 within 0.6, but none of 13 deeper forms. With electrons kept at the defect, 39 levels moved by 0.05 eV (root mean square; 4% of that gap), and 81 formation energies by 0.06, but 20 others, in which more than five atoms move over 0.5 Å, by 0.18 (15%). Where the ionised vacancy barely stays at its site, how far it settles depends on the search. ", "hops": "A random sample of defects was repeated, across some tens of amorphous oxides of In or Sn with various other cations. At the same structures, 55 r²SCAN barriers differed in VASP by 0.04 eV (root mean square; 5% of their mean). Against the RPA at the same structures, 227 barriers differed by 14% of their mean in r²SCAN, 8% in HSE06, 7% in DD-PBE0 and 18% in HISS (root mean squares). On average r²SCAN's were 7% lower, and HISS's 7% higher. The following tests are of the same methods in amorphous In–Ga–Zn oxides, and not in this film. At 34 sites r²SCAN's search was repeated with twice the effort and another seed. Of their 50 lowest barriers, 37 stayed within 0.05 eV. The rest moved by a median of 24%, and three several-fold, mostly as the defect began in another form. At the full cutoff and with opposite finite differences, 12 hops' r²SCAN prefactors moved by 0.08 of a decade (root mean square; 20%), but the harmonic approximation itself wasn't tested. Converged again in cells eight times as large, in r²SCAN at the lower cutoff, 61 barriers moved by 0.10 eV (root mean square; 12% of their mean), and most where the defect rearranges the film widely. Nine more had saddles whose filled level lay over r²SCAN's conduction edge or within 0.3 eV of it, and at least four of those ionised. Even with their electrons kept at the defect, the nine fell by 25% on average (17% in HSE06 at those structures), and two by over 75%. "}, "lab_check": {"levels": "Nothing that this method gives for defects in this film has been checked against measurements. Against six measured amorphous oxides with Sn or Mg, HSE06's gaps were on average 31% too narrow, and HISS's and DD-PBE0's 12 and 15% off (root mean squares). What follows is of the same method in oxides of In, Ga and Zn alone. We found no measured thermodynamic level or formation energy of this defect in an amorphous film, so those and their trends with composition are unchecked. In crystalline ZnO, each method makes the vacancy deep, with no stable +1 charge, as is observed. Its filled level's depth there was 32% (1.0 eV) less than its absorption peak's energy in HSE06, which misses our bar of 0.8 eV, and 9 to 11% less in DD-PBE0 and HISS. With no bar set, 53 neutral vacancies' filled levels in amorphous InGaZnO₄ were compared with the mean optical depths of states in two sorts of transistor, which were put down to vacancies only by comparison with DFT. On average HSE06's were 17 and 31% too shallow, DD-PBE0's 36 and 13% too deep, and HISS's within 15%. HSE06's gap of amorphous InGaZnO₄ is 21% under measured ones, and DD-PBE0's and HISS's are 8 to 9% over.", "hops": "Nothing that this method gives for defects in this film has been checked against measurements. Against six measured amorphous oxides with Sn or Mg, HSE06's gaps were on average 31% too narrow, and HISS's and DD-PBE0's 12 and 15% off (root mean squares). What follows is of the same method in oxides of In, Ga and Zn alone. We found no measured barrier or rate that is known to be this defect's, so these values are unchecked. Models of films' anneals and transistors' drift that were built on like calculations have missed their tests against measurements."}, "density_g/cm³": 6.49, "sites": "24 in 6 cells, each chosen at random, apart from its cell's others", "of_which_are_in_a_lower_form_of_their_cell,_to_which_the_defect_led,_and_needn't_be_typical": 4, "mean_gap_eV": {"r²SCAN": 1.04, "HSE06": 2.1, "DD-PBE0": 2.85, "HISS": 3.03, "HSE06, relaxed": 2.18}, "sites_that_trap_no_further_electrons_in_r²SCAN,_which_alone_searched_them": 1, "other_sites_by_their_stable_charge_at_the_conduction_edge,_before_any_hop": {"r²SCAN": {"+2": 21, "0": 2}, "HSE06": {"+2": 18, "0": 5}, "DD-PBE0": {"+2": 16, "0": 7}, "HISS": {"+2": 16, "0": 7}, "HSE06, relaxed": {"+2": 15, "0": 5}}, "sites_whose_lowest_way_out_found_in_r²SCAN_is_to_ionise,_by_charge": {"0": 22}, "the level (+2/0) from the conduction edge, in eV": {"sites": 20, "mean": {"r²SCAN": 0.57, "HSE06": 0.41, "DD-PBE0": 0.09, "HISS": 0.1, "HSE06, relaxed": 0.36}, "standard_deviation": {"r²SCAN": 0.4, "HSE06": 0.42, "DD-PBE0": 0.43, "HISS": 0.47, "HSE06, relaxed": 0.42}, "least": {"r²SCAN": -0.36, "HSE06": -0.6, "DD-PBE0": -0.94, "HISS": -1.05, "HSE06, relaxed": -0.64}, "most": {"r²SCAN": 1.05, "HSE06": 0.95, "DD-PBE0": 0.64, "HISS": 0.81, "HSE06, relaxed": 0.9}, "note": "It leaves out the 1 at which r²SCAN traps nothing, and so is probably too deep for the film as a whole. At 8 of those 20 sites it rests on a form that is shallow in r²SCAN, with a filled level over the conduction edge or within 0.3 eV of it, and half or more of such forms ionised in a larger cell of an In–Ga–Zn oxide."}, "the level (+2/0) from the conduction edge once each charge has made the most downhill of its lowest few hops, if any, in eV": {"sites": 21, "mean": {"r²SCAN": 0.71, "HSE06": 0.54, "DD-PBE0": 0.22, "HISS": 0.22, "HSE06, relaxed": 0.5}, "standard_deviation": {"r²SCAN": 0.32, "HSE06": 0.34, "DD-PBE0": 0.35, "HISS": 0.4, "HSE06, relaxed": 0.34}, "least": {"r²SCAN": 0.02, "HSE06": -0.23, "DD-PBE0": -0.57, "HISS": -0.71, "HSE06, relaxed": -0.27}, "most": {"r²SCAN": 1.24, "HSE06": 1.03, "DD-PBE0": 0.71, "HISS": 0.74, "HSE06, relaxed": 0.98}, "note": "It leaves out the 1 at which r²SCAN traps nothing, and so is probably too deep for the film as a whole. At 9 of those 21 sites it rests on a form that is shallow in r²SCAN, with a filled level over the conduction edge or within 0.3 eV of it, and half or more of such forms ionised in a larger cell of an In–Ga–Zn oxide."}, "the level (+2/0) from the conduction edge with both charges at the chosen site, before any settling elsewhere, in eV": {"sites": 20, "mean": {"r²SCAN": 0.27, "HSE06": 0.1, "DD-PBE0": -0.22, "HISS": -0.21, "HSE06, relaxed": 0.06}, "standard_deviation": {"r²SCAN": 0.33, "HSE06": 0.33, "DD-PBE0": 0.33, "HISS": 0.35, "HSE06, relaxed": 0.33}, "least": {"r²SCAN": -0.36, "HSE06": -0.6, "DD-PBE0": -0.94, "HISS": -1.05, "HSE06, relaxed": -0.64}, "most": {"r²SCAN": 0.99, "HSE06": 0.84, "DD-PBE0": 0.52, "HISS": 0.55, "HSE06, relaxed": 0.79}, "note": "It leaves out the 1 at which r²SCAN traps nothing, and so is probably too deep for the film as a whole. At 9 of those 20 sites it rests on a form that is shallow in r²SCAN, with a filled level over the conduction edge or within 0.3 eV of it, and half or more of such forms ionised in a larger cell of an In–Ga–Zn oxide."}, "the formation energy at charge +2, in eV": {"sites": 22, "mean": {"r²SCAN": 2.31, "HSE06": 2.43, "DD-PBE0": 3.11, "HISS": 3.51, "HSE06, relaxed": 2.51}, "standard_deviation": {"r²SCAN": 0.79, "HSE06": 0.81, "DD-PBE0": 0.81, "HISS": 0.86, "HSE06, relaxed": 0.8}, "least": {"r²SCAN": 1.16, "HSE06": 1.34, "DD-PBE0": 2.0, "HISS": 2.36, "HSE06, relaxed": 1.42}, "most": {"r²SCAN": 4.07, "HSE06": 4.19, "DD-PBE0": 4.88, "HISS": 5.29, "HSE06, relaxed": 4.26}, "HSE06's_mean_by_the_metals": {"In2SnZn": "2.94 at 3 sites", "InSn2": "2.57 at 5 sites", "Sn2Zn": "1.86 at 3 sites"}}, "the formation energy at charge 0, in eV": {"sites": 22, "mean": {"r²SCAN": 3.54, "HSE06": 3.35, "DD-PBE0": 3.39, "HISS": 3.84, "HSE06, relaxed": 3.34}, "standard_deviation": {"r²SCAN": 0.39, "HSE06": 0.39, "DD-PBE0": 0.4, "HISS": 0.44, "HSE06, relaxed": 0.39}, "least": {"r²SCAN": 2.91, "HSE06": 2.73, "DD-PBE0": 2.75, "HISS": 3.2, "HSE06, relaxed": 2.74}, "most": {"r²SCAN": 4.24, "HSE06": 4.04, "DD-PBE0": 4.08, "HISS": 4.64, "HSE06, relaxed": 4.03}, "note": "At 10 of those 22 sites it rests on a form that is shallow in r²SCAN, with a filled level over the conduction edge or within 0.3 eV of it, and half or more of such forms ionised in a larger cell of an In–Ga–Zn oxide."}, "the trapped electrons' Kohn–Sham level, where it's the highest filled one, at charge 0, from the conduction edge, in eV": {"sites": 22, "mean": {"r²SCAN": -0.35, "HSE06": -0.85, "DD-PBE0": -1.53, "HISS": -1.32, "HSE06, relaxed": -0.98}, "standard_deviation": {"r²SCAN": 0.24, "HSE06": 0.32, "DD-PBE0": 0.33, "HISS": 0.4, "HSE06, relaxed": 0.26}, "least": {"r²SCAN": -0.88, "HSE06": -1.53, "DD-PBE0": -2.25, "HISS": -2.16, "HSE06, relaxed": -1.54}, "most": {"r²SCAN": 0.06, "HSE06": -0.22, "DD-PBE0": -0.85, "HISS": -0.44, "HSE06, relaxed": -0.57}, "note": "It leaves out any site whose level is buried in the valence band in one of these methods, and so may be too shallow. At 10 of those 22 sites it rests on a form that is shallow in r²SCAN, with a filled level over the conduction edge or within 0.3 eV of it, and half or more of such forms ionised in a larger cell of an In–Ga–Zn oxide."}, "the barrier of the lowest hop found at charge +2 (the vacancy moves), in eV": {"sites": 22, "mean": {"r²SCAN": 0.57, "HSE06": 0.6, "DD-PBE0": 0.6, "HISS": 0.67, "HSE06, relaxed": 0.6}, "standard_deviation": {"r²SCAN": 0.31, "HSE06": 0.32, "DD-PBE0": 0.32, "HISS": 0.36, "HSE06, relaxed": 0.32}, "least": {"r²SCAN": 0.22, "HSE06": 0.19, "DD-PBE0": 0.19, "HISS": 0.18, "HSE06, relaxed": 0.19}, "most": {"r²SCAN": 1.3, "HSE06": 1.36, "DD-PBE0": 1.36, "HISS": 1.45, "HSE06, relaxed": 1.37}, "HSE06's_mean_by_the_metals": {"In2SnZn": "0.57 at 3 sites", "InSn2": "0.47 at 5 sites", "Sn2Zn": "0.80 at 3 sites"}}, "log10 of the rate per second of the lowest hop found at charge +2 (the vacancy moves), at 100 °C": {"sites": 22, "mean": {"r²SCAN": 5.3, "HSE06": 5.0, "DD-PBE0": 4.9, "HISS": 4.1, "HSE06, relaxed": 5.0}, "standard_deviation": {"r²SCAN": 4.3, "HSE06": 4.2, "DD-PBE0": 4.2, "HISS": 4.5, "HSE06, relaxed": 4.2}}, "log10 of the rate per second of the lowest hop found at charge +2 (the vacancy moves), at 250 °C": {"sites": 22, "mean": {"r²SCAN": 7.5, "HSE06": 7.3, "DD-PBE0": 7.2, "HISS": 6.6, "HSE06, relaxed": 7.3}, "standard_deviation": {"r²SCAN": 3.1, "HSE06": 3.0, "DD-PBE0": 3.0, "HISS": 3.1, "HSE06, relaxed": 3.0}}, "log10 of the rate per second of the lowest hop found at charge +2 (the vacancy moves), at 400 °C": {"sites": 22, "mean": {"r²SCAN": 8.7, "HSE06": 8.5, "DD-PBE0": 8.5, "HISS": 8.1, "HSE06, relaxed": 8.5}, "standard_deviation": {"r²SCAN": 2.4, "HSE06": 2.3, "DD-PBE0": 2.3, "HISS": 2.4, "HSE06, relaxed": 2.3}}, "the barrier of the lowest hop found at charge 0 (the vacancy moves), in eV": {"sites": 9, "mean": {"DD-PBE0": 1.57, "HISS": 1.81}, "standard_deviation": {"DD-PBE0": 0.74, "HISS": 0.85}, "least": {"DD-PBE0": 0.59, "HISS": 0.63}, "most": {"DD-PBE0": 2.97, "HISS": 3.27}, "note": "In r²SCAN the defect would probably ionise first at 9 of them, and the hop is shallow at 6 of them, where a larger cell would probably lower its barrier."}, "log10 of the rate per second of the lowest hop found at charge 0 (the vacancy moves), at 100 °C": {"sites": 9, "mean": {"DD-PBE0": -7.2, "HISS": -10.5}, "standard_deviation": {"DD-PBE0": 9.3, "HISS": 10.7}}, "log10 of the rate per second of the lowest hop found at charge 0 (the vacancy moves), at 250 °C": {"sites": 9, "mean": {"DD-PBE0": -1.2, "HISS": -3.6}, "standard_deviation": {"DD-PBE0": 6.5, "HISS": 7.4}}, "log10 of the rate per second of the lowest hop found at charge 0 (the vacancy moves), at 400 °C": {"sites": 9, "mean": {"DD-PBE0": 2.1, "HISS": 0.3}, "standard_deviation": {"DD-PBE0": 4.9, "HISS": 5.7}}}